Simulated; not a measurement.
{"formula": "TaNbGaC", "space_group": "P-6m2", "property": "relaxed structure and formation energy", "method": {"name": "r²SCAN", "program": "dft", "known_error": "On alloys and other crystals with few anions or none in our tests, it missed measured formation enthalpies by 0.05 eV per atom and volumes by 1.5% on average. Its competing phases and elements may have used any of our builds. Put on one zero, their energies agreed within 0.13 meV per atom in nine of ten, but about one magnetic run in fifty ended in another state."}, "notes": ["A learned potential took the relaxation's first steps, and DFT finished it. No distortion of lower symmetry was looked for, except any that an order of spins or orbitals brings, so the crystal may be unstable against one.", "The values with spin–orbit coupling rest on a further run, with no atom moved. All the others leave it out.", "The hull is built from a list of measured and predicted phases of these elements, in the same method. Most of those were relaxed by a learned potential and then loosely by DFT, which in a few left the potential's cell as it was.", "In our tests the cohesive energies of 22 transition metals missed by 0.4 eV per atom on average, and a compound carries its elements' errors in proportion.", "The states at the Fermi level are averaged over about 0.1 eV.", "A label such as Ga1 counts that element's sites, in the structure's order.", "The formation energy is relative to bcc Ta, bcc Nb, α-Ga and graphite."], "values": {"formation_energy_eV_per_atom": -0.593, "energy_above_hull_meV_per_atom": 9, "cohesive_energy_eV_per_atom": 6.8, "band_gap_eV": 0.0, "states_at_fermi_level_per_eV_per_atom": 0.4, "unenhanced_sommerfeld_coefficient_mJ_per_K2_per_mol_of_atoms": 0.94, "density_g_per_cm3": 10.32, "volume_Å3_per_atom": 14.31, "magnetic_order": "none", "formation_energy_with_spin_orbit_eV_per_atom": -0.593, "band_gap_with_spin_orbit_eV": 0.0, "states_at_fermi_level_with_spin_orbit_per_eV_per_atom": 0.41, "dimensions_of_bonding": 3, "is_polar": false, "nearest_neighbours_Å": {"Ta–C": 2.17, "Nb–C": 2.19, "Ta–Ga": 2.81, "Nb–Ga": 2.83}, "neighbours": {"Ta": "3 C at 2.17 Å, 3 Ga at 2.81 Å, 3 Nb at 3.04 Å and 6 Ta at 3.12 Å", "Nb": "3 C at 2.19 Å, 3 Ga at 2.83 Å, 3 Ta at 3.04 Å and 6 Nb at 3.12 Å", "Ga1": "6 Nb at 2.83 Å and 6 Ga at 3.12 Å [anticuboctahedron]", "Ga2": "6 Ta at 2.81 Å and 6 Ga at 3.12 Å [anticuboctahedron]", "C": "3 Ta at 2.17 Å and 3 Nb at 2.19 Å [CTa₃Nb₃ octahedron]"}, "lowest_mixture_of_other_formulas": [{"formula": "TaNb2GaC2", "space_group": "P6_3/mmc", "share_of_atoms": 0.488, "formation_energy_eV_per_atom": -0.666, "structure_is_from": "our own calculations"}, {"formula": "Ta2C", "space_group": "P-3m1", "share_of_atoms": 0.253, "formation_energy_eV_per_atom": -0.698, "structure_is_from": "the Materials Project"}, {"formula": "Nb5Ga13", "space_group": "Cmmm", "share_of_atoms": 0.209, "formation_energy_eV_per_atom": -0.363, "structure_is_from": "the Materials Project"}, {"formula": "Nb10Ga6C", "space_group": "P-31m", "share_of_atoms": 0.049, "formation_energy_eV_per_atom": -0.494, "structure_is_by_analogy": true}], "energy_above_that_mixture_meV_per_atom": 9}, "structure": {"cell": {"a": 3.122, "c": 13.564}, "sites": [["Ta", "2g", 0, 0, 0.3413], ["Nb", "2h", "1/3", "2/3", 0.1604], ["Ga", "1a", 0, 0, 0], ["Ga", "1d", "1/3", "2/3", 0.5], ["C", "2i", "2/3", "1/3", 0.2521]], "relaxed_in": "r²SCAN", "before_relaxation": {"source": "a calculated one from the Open Quantum Materials Database", "space_group": "P-6m2", "cell": {"a": 3.142, "c": 13.608}, "sites": [["Ta", "2g", 0, 0, 0.3403], ["Nb", "2h", "1/3", "2/3", 0.1604], ["Ga", "1a", 0, 0, 0], ["Ga", "1d", "1/3", "2/3", 0.5], ["C", "2i", "2/3", "1/3", 0.2517]]}}, "notes_on_the_results": {"notes": ["Through its 3 C, Ta shares edges with 3 Nb, and corners with 6 Ta (Ta–C–Ta 92°) and 3 Nb. Through its 3 C, Nb shares edges with 3 Ta, and corners with 3 Ta and 6 Nb (Nb–C–Nb 91°). That count leaves out Ga.", "Another structure of this formula, one from OQMD in space group P6_3mc, lies 1 meV per atom below the crystal, which counts as a tie, and has nearly the same volume.", "No lower state came from starting with parallel or opposed spins."]}, "run_times": {"relaxation_and_ground_state": ["The learned potential PET-MAD, first guess at the structure, which DFT may not use (8 atoms): 15 s on 4 vCPUs (AMD EPYC).", "r²SCAN single point, 10 runs: from 8 s (8 atoms, 363 k-points, light settings) to 31 s (16 atoms, 242 k-points, spin-polarised, light settings) on 4 vCPUs (AMD EPYC), summing to 2.4 min.", "r²SCAN single point, 2 runs (16 atoms, 288 k-points, spin-polarised, light settings): 18 to 28 s each on 16 vCPUs (AMD EPYC).", "r²SCAN relaxation (8 atoms, 432 k-points, 5 steps): 20 s on 4 vCPUs (AMD EPYC).", "r²SCAN single point with band energies (8 atoms, 507 k-points, bands at 164 k-points): 26 s on 4 vCPUs (AMD EPYC).", "r²SCAN single point with density of states (8 atoms, 243 k-points, 1,944-point k-mesh for the density of states): 18 s on 4 vCPUs (AMD EPYC).", "r²SCAN+SOC single point with density of states (8 atoms, 243 k-points, 1,944-point k-mesh for the density of states): 24 s on 16 vCPUs (AMD EPYC).", "Together these used 33 vCPU-minutes."]}}